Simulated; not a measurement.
{"formula": "La4Ru2Rh", "space_group": "Fdd2", "property": "electric field gradients and quadrupole couplings", "method": {"name": "r²SCAN", "program": "dft", "known_error": "In our tests on 74 crystals, 83 quadrupole couplings of various elements lay typically 10% from the measured ones, and within 25% four times in five, though small ones can be far off."}, "notes": ["The gradients are for atoms at rest. Vzz is the tensor's principal value of largest size. A coupling is the size of eQVzz/h, for the isotope's tabulated quadrupole moment Q (Stone, IAEA, INDC(NDS)-0833, 2021). A site's number counts its element's sites in the structure's order."], "caution": "Some of these results are doubtful; see the notes after them.", "values": {"sites": {"La1": {"Vzz_1e21_V_per_m2": 13.7, "asymmetry": 0.65, "Vzz_axis": "towards a neighbouring Ru", "isotope": "139La", "quadrupole_coupling_size_MHz": 68.1, "highest_NQR_line_MHz": 13.9}, "La2": {"Vzz_1e21_V_per_m2": 14.9, "asymmetry": 0.08, "Vzz_axis": "towards a neighbouring Ru", "isotope": "139La", "quadrupole_coupling_size_MHz": 74.3, "highest_NQR_line_MHz": 15.9}, "Ru": {"Vzz_1e21_V_per_m2": -8.41, "asymmetry": 0.45, "isotope": "101Ru", "quadrupole_coupling_size_MHz": 93.6, "highest_NQR_line_MHz": 27.1}, "Rh": {"Vzz_1e21_V_per_m2": -4.34, "asymmetry": 0.93}}}, "structure": {"cell": {"a": 12.79, "b": 12.819, "c": 8.81}, "sites": [["La", "16b", 0.0592, 0.13, 0], ["La", "16b", 0.1178, 0.42, 0.8513], ["Ru", "16b", 0.0389, 0.1843, 0.2786], ["Rh", "8a", 0, 0, 0.7176]], "relaxed_in": "r²SCAN", "starting_structure": "a calculated one from the Alexandria database"}, "ground_state": {"method": "r²SCAN", "program": "dft", "energy_above_hull_meV_per_atom": 77, "magnetic_order": "none"}, "notes_on_the_results": {"notes": ["At Ru and Rh, a coarser mesh of k-points may change the gradient by up to a quarter, or by 0.04 × 10²¹ V/m² where it is small.", "Where the asymmetry is near 1, Vzz's sign and axis say little.", "The remaining notes are on the crystal's structure and ground state.", "The crystal's relaxation began in space group Cc with 14 atoms in the primitive cell, and ended within 0.03 Å of the higher symmetry of space group Fdd2."]}, "run_times": {"this_property": ["r²SCAN single point with electric field gradients, 2 runs (14 atoms): 22 s (256 k-points) and 37 s (8×8×8 k-mesh) on 16 vCPUs (AMD EPYC)."]}}